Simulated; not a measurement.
{"property": "migration barrier of a dopant or an impurity", "host": "HfO2", "host_structure": "polar orthorhombic", "guest": "Sn", "defect": "interstitial Sn", "charge": 0, "unpaired_electrons": 0, "choice_of_charge": "A rough first look in r²SCAN tried the charges +4, +2 and 0. This one was taken as the lowest of those over part of the gap. It needn't be the stable one at a given Fermi level.", "definition": "The highest point of the lowest path that was found on which the guest can travel without end in at least one direction, counted from the defect's lowest form (a form is a relaxed local minimum), at a fixed charge and spin. As for diffusion in equilibrium, the path needn't pass through that form, though a guest that starts there has to get out of it first. The guest may take a host atom's site while that atom stays beside it (within 3.3 Å for the lowest form, unless the path has a lower one, and about 4.7 Å on the way, or 0.3 Å more in the larger cell). It leaves out the energy to form the defect, and any trapping at others.", "method": "Plane-wave PAW DFT in our DFT code, on the host's r²SCAN lattice, with the supercell fixed and all atoms free. Forms were relaxed from many starts and joined by climbing-image elastic bands, in r²SCAN at 420 eV, in 96 sites with one mean-value k-point. The search then went on from its low forms and hops in 288 sites with the Γ point. In all it took 225 relaxations and 239 bands in r²SCAN. r²SCAN's barrier is from single points on the deciding structures, at 520 eV with one mean-value k-point. HSE06's adds to each of those the change from r²SCAN to HSE06 in the 96-site cell, where both relaxed the forms and the bands. HSE06 had no search of its own. The barrier has no spin polarisation. Single points at 420 eV, with the searches' k-points, then tested the lowest form and the highest saddle against r²SCAN's triplet and, if that lay under 2.5 eV above, against a start with opposite spins. Warnings about magnetism can come from those. There is no zero-point, thermal, spin–orbit or added dispersion term.", "known_errors": "Against measured barriers of interstitials, r²SCAN missed 13 in covalent semiconductors, mostly silicon, by 0.11 eV on average (at worst 0.75 too low); 5 of H, Li and He in TiO₂, SnO₂ and In₂O₃ by 0.42 eV on average (at worst 1.15 too low); and 10 loosely measured ones, most in nitrides, by 0.43 eV on average (at worst 1.15 too low). HSE06 did about as well. None was of a halogen or in HfO₂, ZrO₂ or Al₂O₃, and a measured barrier can include trapping or be along a harder direction. The search can miss a lower form or path. A second one, with other random starts and twice the effort, moved 3 of 97 barriers by over 0.1 eV. VASP, on the same structures, came within 0.02 eV of 18 r²SCAN barriers of closed-shell defects in hosts with a gap, on average, and 0.11 at worst.", "migration_barrier_eV": {"r2SCAN": 1.44, "HSE06": 1.54}, "r2SCAN_barrier_is_for_travel": "along [1 0 0]", "directions": {"about": "These are r²SCAN's as relaxed, and those by extent count from form A. Directions and planes are in the conventional cell, and stand for their equivalents, which together may span more dimensions than one path does. All but the lowest had a lighter search, and so are upper bounds.", "r2SCAN_barriers_by_extent_of_travel_eV": {"along [1 0 0]": 1.44, "within the (0 1 0) plane": 1.54, "in all three dimensions": 2.13}}, "path": {"about": "Structures and energies here are r²SCAN's as relaxed, before the final single points, and energies count from form A. A letter stands for all of a form's copies by symmetry, and a hop may be taken either way. Up to five of the lowest forms are listed, with those on the path. Other atoms than those named may lie well off their sites.", "forms": {"A": {"r2SCAN_energy_eV": 0.0, "is": "Sn between the sites, with a displaced Hf atom 2.6 Å from it. Nearest to the guest are 3 O at 2.16 to 2.28 Å, 1 O at 2.56 Å and 1 Hf at 2.63 Å."}, "B": {"r2SCAN_energy_eV": 0.13, "is": "Sn between the sites, with a displaced Hf atom 2.7 Å from it. Nearest to the guest are 2 O at 2.05 to 2.14 Å."}, "C": {"r2SCAN_energy_eV": 0.34, "is": "Sn between the sites. Nearest to the guest are 3 O at 2.08 to 2.28 Å and 1 O at 2.57 Å."}, "D": {"r2SCAN_energy_eV": 0.43, "is": "Sn between the sites. Nearest to the guest are 2 O at 2.09 to 2.19 Å, 1 O at 2.47 Å and 1 Hf at 2.55 Å."}, "E": {"r2SCAN_energy_eV": 0.49, "is": "Sn 0.9 Å from a site of O, with a displaced O atom 2.0 Å from it. Nearest to the guest are 2 O at 2.03 to 2.11 Å."}, "F": {"r2SCAN_energy_eV": 0.51, "is": "Sn between the sites. Nearest to the guest are 3 O at 2.10 to 2.26 Å and 1 Hf at 2.56 Å."}, "G": {"r2SCAN_energy_eV": 1.1, "is": "Sn 1.0 Å from a site of Hf, with a displaced Hf atom 2.6 Å from it. Nearest to the guest are 6 O at 2.18 to 2.55 Å and 1 Hf at 2.62 Å."}, "H": {"r2SCAN_energy_eV": 1.24, "is": "Sn between the sites, with a displaced Hf atom 2.6 Å from it. Nearest to the guest are 2 O at 2.05 to 2.08 Å and 1 O at 2.46 Å."}}, "hops": [{"hop": 1, "between": ["C", "A"], "largest_moves": "Sn by 1.8 Å and Hf by 1.6 Å", "r2SCAN_energies_along_it_eV": [0.34, 0.37, 0.75, 1.16, 1.23, 1.08, 0.52, 0.14, 0.0]}, {"hop": 2, "between": ["C", "F"], "largest_moves": "Sn by 1.5 Å and O by 1.1 Å", "r2SCAN_energies_along_it_eV": [0.34, 0.49, 0.6, 0.71, 0.6, 0.51]}, {"hop": 3, "between": ["F", "H"], "largest_moves": "Hf by 1.1 Å, Sn by 1.0 Å and O by 0.9 Å", "r2SCAN_energies_along_it_eV": [0.51, 0.67, 1.17, 1.4, 1.28, 1.24]}, {"hop": 4, "between": ["H", "G"], "largest_moves": "O by 1.4 Å and Sn by 0.6 Å", "r2SCAN_energies_along_it_eV": [1.24, 1.27, 1.39, 1.31, 1.18, 1.1]}, {"hop": 5, "between": ["D", "G"], "largest_moves": "Hf by 1.8 Å and Sn by 1.1 Å", "r2SCAN_energies_along_it_eV": [0.43, 0.49, 0.94, 1.44, 1.26, 1.1], "is_the_highest": true}, {"hop": 6, "between": ["D", "C"], "largest_moves": "Sn by 0.6 Å", "r2SCAN_energies_along_it_eV": [0.43, 0.44, 0.48, 0.39, 0.34]}], "a_sequence_of_hops_that_repeats": [1, 2, 3, 4, 5, 6, 1], "at_the_highest_saddle": "Nearest to the guest are 3 O at 2.06 to 2.30 Å and 2 Hf at 2.49 to 2.56 Å."}, "r2SCAN_as_relaxed_by_sites_in_the_supercell_eV": {"96": 1.45, "288": 1.44, "96, for the larger cell's form and saddle": 1.52}, "structures": {"about": "The cells are the host's r²SCAN ones. The atoms are those within 4.5 Å of the guest, in Å from it, as r²SCAN relaxed them. The saddle needn't lie beside the lowest form.", "space_group": "Pca2_1 (29)", "conventional_cell_ang": [[5.246, 0.0, 0.0], [0.0, 5.03, 0.0], [0.0, 0.0, 5.059]], "supercell_ang": [[10.493, 0.0, 10.118], [10.493, 0.0, -10.118], [0.0, 15.091, -10.118]], "lowest_form": ["Sn 0.00 0.00 0.00", "O -0.66 1.35 -1.55", "O -0.19 -1.61 -1.44", "O -0.22 -1.83 1.34", "O 0.66 0.67 2.38", "Hf 2.62 0.17 0.05", "Hf -1.22 -0.20 2.51", "O 1.99 1.88 -0.75", "Hf -1.58 2.47 -0.01", "Hf -1.61 -2.57 -0.07", "Hf -1.24 -0.22 -2.81", "O 2.58 -1.31 1.33", "O -2.65 -1.10 -1.38", "O -2.07 1.59 1.93", "O -2.84 -1.24 1.20", "O 2.86 -1.27 -1.37", "O -0.09 3.39 1.20", "O 0.55 0.76 -3.53", "O -3.30 1.50 -0.72", "Hf 1.25 2.42 -2.60", "Hf 1.44 2.49 2.54", "O 3.18 1.39 1.64", "Hf 1.38 -2.58 2.50", "Hf 1.41 -2.54 -2.57", "O 0.11 3.68 -1.36", "O 1.95 -3.51 -0.75", "O 0.01 -1.61 3.79", "Hf -4.18 -0.22 -0.07", "O -0.13 -1.60 -3.95", "O -0.68 -4.26 -0.74", "O -2.25 1.37 -3.58"], "highest_saddle": ["Sn 0.00 0.00 0.00", "O -0.42 0.46 1.96", "O 2.03 -0.38 0.80", "O 1.10 -0.39 -1.98", "Hf 0.00 1.37 -2.08", "Hf 0.35 -1.63 1.94", "O 1.43 2.25 0.19", "O -1.88 0.30 -1.90", "O -1.31 2.59 0.30", "O -1.41 -2.63 0.30", "Hf -2.61 -1.41 -0.97", "Hf -2.35 1.35 1.66", "O -3.04 -0.40 0.86", "O 1.42 -2.86 0.35", "Hf 2.67 -1.49 -1.00", "O -1.01 -2.37 -2.22", "Hf 2.95 1.32 1.49", "Hf 0.29 3.52 1.46", "O 1.71 2.40 -2.43", "O 1.53 2.22 2.77", "O 0.86 -0.63 3.72", "Hf -0.03 -3.77 -0.91", "Hf 0.38 -1.51 -3.58", "O 1.56 -2.82 -2.24", "O 3.53 0.23 -1.73", "O -1.14 -2.46 2.92", "O -1.24 2.90 -2.44", "O -0.47 0.40 -4.02", "O -1.14 2.75 2.84", "Hf -0.08 1.20 4.02", "O -2.00 0.41 3.75", "O 1.63 -2.90 2.91"]}, "warnings_in_any_run_including_those_set_aside": {"cutoff_below_recommended": "The cutoff of 420 eV is below the recommended 500 eV.", "changed_orbitals": "An atom's p, d or f electrons moved to other orbitals or atoms between two SCF runs.", "neb_electronic_states": "The barrier may be based on energies from two different electronic states.", "barrier_in_doubt": "The path is highest at an end point, so it has no barrier, to the accuracy of force_tolerance.", "neb_end_point": "The first end point is at least 0.217 eV higher than another geometry on the same side of the energy maximum, so the barrier from this end point is underestimated.", "lost_moment": "An atom or the cell lost its initial magnetic moment."}, "run_times": ["a first look at one charge, with several r²SCAN relaxations side by side, in our DFT code (97 atoms): 526 s on 16 vCPUs (AMD EPYC).", "a stretch of the search, which is many r²SCAN relaxations and elastic bands, in our DFT code, 16 runs (97 to 289 atoms): 1,035 to 7,514 s each on 16 vCPUs (AMD EPYC).", "r²SCAN single point, in our DFT code, 2 runs (97 atoms): 33 to 38 s each on 16 vCPUs (AMD EPYC).", "r²SCAN single point, at the higher cutoff and on the finer mesh, in our DFT code, 8 runs (289 atoms): 153 to 225 s each on 16 vCPUs (AMD EPYC).", "relaxations in r²SCAN and then in HSE06, in our DFT code, 2 runs (97 atoms): 163 to 244 s each on 16 vCPUs (AMD EPYC).", "elastic bands in r²SCAN and then in HSE06, with their ends' relaxations, in our DFT code, 6 runs (97 atoms): 656 to 1,128 s each on 16 vCPUs (AMD EPYC).", "HSE06 single point, in our DFT code (97 atoms): 88 s on 16 vCPUs (AMD EPYC).", "r²SCAN single points that test a closed shell against spin-polarised states, in our DFT code (289 atoms): 802 s on 16 vCPUs (AMD EPYC).", "r²SCAN and HSE06 single points that test a closed shell against spin-polarised states, in our DFT code, 2 runs (97 atoms): 732 to 791 s each on 16 vCPUs (AMD EPYC)."]}